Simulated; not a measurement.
{"formula": "TiFe", "space_group": "Pm-3m", "property": "relaxed structure and ground state", "method": {"name": "PBE", "program": "VASP 6.6.1", "in_general": "The crystal is relaxed with density functional theory in VASP, a plane-wave PAW code, using PBE, a GGA functional, with spin. DFT starts from a learned potential's guess (PET-MAD or PET-OMat) where that lies near the starting structure, and from the starting structure too where the guess goes far. A few collinear magnetic orders are tried wherever a moment survives, and the relaxation keeps the starting symmetry unless such an order lowers it. All this is at 0 K, for perfectly ordered crystals, without zero-point energy, spin–orbit coupling, a Hubbard U or long-range dispersion forces. VASP gives the energies, forces and stresses, and our own optimiser moves the atoms and the cell, with the stress corrected for the finite cutoff."}, "values": {"volume_Å3_per_atom": 12.89, "density_g_per_cm3": 6.68, "formation_energy_eV_per_atom": -0.429, "band_gap_eV": 0.0, "magnetic_order": "none"}, "structure": {"cell": {"a": 2.954}, "sites": [["Ti", "1a", 0, 0, 0], ["Fe", "1b", 0.5, 0.5, 0.5]], "relaxed_in": "PBE", "starting_structure": "a measured one from the Crystallography Open Database", "before_relaxation": {"space_group": "Pm-3m", "cell": {"a": 2.976}, "sites": [["Ti", "1a", 0, 0, 0], ["Fe", "1b", 0.5, 0.5, 0.5]]}}, "measured": ["Measured at an unlisted temperature: a = 2.976 Å (Ray et al., Metallurgical Transactions 3, 627, 1972; COD 1522778). The relaxed volume is 2.2% smaller."], "notes_on_the_results": {"notes": ["Relaxed TiFe: space group Pm-3m, 2 atoms in the primitive cell, 12.89 Å³ per atom, 6.68 g/cm³", "Neighbours: Ti has 8 Fe at 2.56 Å and 6 Ti at 2.95 Å. Fe has 8 Ti at 2.56 Å and 6 Fe at 2.95 Å.", "Formation energy: −0.429 eV per atom, from hcp Ti (space group P6_3/mmc) and ferromagnetic bcc Fe (space group Im-3m).", "Magnetism: no moments. No lower state came from starting with parallel or opposed spins.", "Band gap (PBE): none, so it is a metal. Its electrons could fill whole bands, but these overlap the next by at least 0.97 eV. The density of states at the Fermi level, averaged over about 0.1 eV, is 0.23 per eV per atom."]}, "run_times": {"this_calculation": ["VASP, PBE single point, 14 runs (light settings): from 7 s (2 atoms, 1,458 k-points) to 84 s (4 atoms, 864 k-points, spin-polarised) on 16 vCPUs, summing to 7.5 min.", "The learned potential PET-OMat, finite-difference Hessian to precondition DFT's relaxation, 2 runs (2 atoms): 8 to 10 s each on 4 vCPUs (AMD EPYC).", "VASP, PBE relaxation, 2 runs (2 atoms, 2 steps): 15 s (2,048 k-points) and 29 s (4,394 k-points) on 16 vCPUs.", "VASP, PBE single point with band energies (2 atoms, 13×13×13 k-mesh, bands at 176 k-points): 22 s on 16 vCPUs (AMD EPYC).", "Together these used 2.3 vCPU-hours."]}}